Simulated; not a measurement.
{"formula": "Li2TlAg3Br6", "space_group": "C2/m", "property": "band gap", "method": {"name": "HSE06, without phonons or spin–orbit coupling, but for the values that name the coupling", "program": "dft", "known_error": "In our tests on ten halides of Tl or Pb, HSE06 without spin–orbit coupling missed the measured gap by 0.3 eV on average, either way."}, "notes": ["HSE06's band edges were sought on its k-mesh, at points where the ground state's bands lie at or near their edges, and where its own levels pointed to a narrower gap. So a place that symmetry doesn't fix is usually taken from those bands, and is only rough.", "The change that spin–orbit coupling makes to the gap is from HSE06 made self-consistent with it.", "In our tests on five halides of Tl or Pb, HSE06's gap with the coupling was 0.4 to 1.0 eV narrower than the measured one.", "Coordinates of k are in the reciprocal axes of the conventional cell."], "structure": {"cell": {"a": 18.529, "b": 3.999, "c": 8.568, "beta": 105.41}, "sites": [["Li", "4i", 0.309, 0, 0.6537], ["Tl", "2a", 0, 0, 0], ["Ag", "2c", 0, 0, 0.5], ["Ag", "4i", 0.3293, 0, 0.1813], ["Br", "4i", 0.1652, 0, 0.5386], ["Br", "4i", 0.1811, 0, 0.1076], ["Br", "4i", 0.4777, 0, 0.2693]], "relaxed_in": "r²SCAN+rVV10", "starting_structure": "a calculated one from the Alexandria database"}, "values": {"band_gap_eV": 3.19, "gap_type": "indirect", "valence_top_at": "near k = (1, 0.21, −0.5)", "conduction_bottom_at": "near k = (0.47, 0, 0.06)", "least_direct_gap_eV": 3.81, "least_direct_gap_at": "near k = (0, 0.12, 0.5)", "band_gap_with_spin_orbit_eV": 2.99, "least_direct_gap_with_spin_orbit_eV": 3.64}, "ground_state": {"method": "r²SCAN+rVV10", "program": "dft", "energy_above_hull_meV_per_atom": 55, "band_gap_eV": 2.55, "band_gap_with_spin_orbit_eV": 2.4, "magnetic_order": "none"}, "run_times": {"this_property": ["HSE06 single point with band energies, 2 runs (12 atoms): 17 s (15 k-points, bands at 5 k-points) and 28 s (36 k-points, bands at 6 k-points) on 16 vCPUs (Intel Xeon).", "HSE06+SOC single point with band energies (12 atoms, 15 k-points, bands at 5 k-points): 3.0 min on 16 vCPUs (Intel Xeon).", "Together these used 61 vCPU-minutes."]}}